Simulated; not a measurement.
{"property": "capture of carriers at a defect's level", "host": "α-quartz SiO₂", "formula": "SiO2", "space_group": "P3_221", "defect": "C on a site of Si next to N on a site of O", "symbol": "C_Si–N_O", "level": "(+2/+1)", "method": "Every value is calculated by DFT, and not measured, in our plane-wave PAW DFT code. Each is under its method's name: the screened hybrid HSE06; DD-r²SCAN, which is r²SCAN with a share of 1/ε∞ = 0.417 of unscreened exact exchange; the middle-range hybrid HISS; or plain r²SCAN, whose gap is too narrow. The cell has 144 sites, on r²SCAN's lattice, with one mean-value k-point and smooth cutoffs centred on 510 eV (HSE06 and HISS) and 540 eV (DD-r²SCAN and r²SCAN). Each charge's start came from a search of many sites, shapes and spins in r²SCAN and HSE06, on an earlier build. HSE06 relaxed those starts. To find two states that a downhill path joins, one charge's structure is then given the other charge and relaxed. Each method relaxed both states at those spins, and followed each along the line through the minima, with closed shells kept unpolarised. Lower electronic states were searched for at both minima's structures, and not at the other points. The points take a looser SCF tolerance than the default, which moved a test's energy by under 0.2 meV. Where the carrier leaves its orbital on the defect, the difference of the two curves is extended as a straight line. Levels have Kumagai and Oba's correction (Phys. Rev. B 89, 195205), and count from that method's own band edges. The ions beyond the cell are added, as a second vibration that a point charge displaces, to the relaxation energies, Huang–Rhys factors, light, barriers and cross-sections. Cross-sections follow Alkauskas, Yan and Van de Walle (Phys. Rev. B 90, 075202), on each method's anharmonic curves. All take HSE06's electron–phonon coupling with the bands within 26 meV of the edge, uncorrected for the cell's charge, and a point charge's Sommerfeld factor at HSE06's harmonic mean mass. That analysis is by our own code. There is no spin–orbit coupling, dispersion term, vibrational entropy or narrowing of the gap by vibrations.", "lab_check": {"result": "This kind missed most of the marks that were set before it was compared with measurements. Only its levels passed. The figures are HSE06's, mostly for Si, Ge and GaN, and no gate oxide or silicon nitride was checked.", "levels": "Passed in HSE06 and DD-r²SCAN, and missed in the other two. 55 of 57 were found, and missed by 0.13 eV on average (10% of the gap), and by up to 0.67. DD-r²SCAN's missed by 0.13, HISS's by 0.18 and r²SCAN's by 0.28. Differences within a host missed by 0.14 eV, which is 90% of their mean size, though those over 0.2 eV had the right sign in 93% of pairs. The only three in oxides (Ga₂O₃ and ZnO) were all about 0.4 eV too shallow (34 to 71% of their depth). HSE06's gaps of GaN and AlN are 8% too narrow, and the other hybrids' 5 to 16% too wide. Oxides' gaps may be further off.", "relaxation_energies": "Missed. 20 were too large by 0.17 eV on average (53% of the measured mean), as an offset and not a factor, and the other hybrids' were larger still. In GaN about 0.07 eV of that comes from how the measured ones are defined. Changes within a host were good to 28%, and those over 0.1 eV had the right sign in 96% of pairs. Ten phonon energies were 37% too low, largely as they leave out the ions beyond the cell.", "light": "Missed. All 16 energies were too low, by 0.45 eV on average (17%; DD-r²SCAN's missed by 12% and HISS's by 11%) and by up to 1.3 in ZnO, though changes over 0.2 eV within a host all had the right sign. Ten widths in GaN were within 11% on average, but their order was unreliable.", "cross_sections": "Missed badly. 30 of 44 got a value. The 16 that release under three times their relaxation energy were off by a median factor of 10, and by up to 10⁵. The other 14 were off by a median factor of about 6,000, and by up to 10¹⁰ or more, nearly all too low, as were all 7 at attractive centres.", "barriers": "Missed. The cross-sections' own had a value for only 11, which missed by 0.02 eV on average, or as much as their size. Of the 16 classical barriers on the curves, 8 were under 0.1 eV, and the rest were 0.12 to 2.3 eV. So a high barrier or a small cross-section here doesn't show that the real capture is slow."}, "known_error": "A random sample, of 69 levels of 25 defects, was repeated in HSE06 in a cell about twice as large, at one k-point. In gaps over 2 eV the levels moved by 0.3% of the gap on average, the relaxation energies by 1.5% of their mean and the barriers by 5% of theirs. In narrower gaps those were 1.3%, 7% and 27%, the last mostly in a few cases. Cross-sections typically moved under twofold, but at worst by over 10⁵ (in Ge). By the later, fuller set of those repeats, about one in nine distances between the minima, and one in seven Huang–Rhys factors, moved by 10% or more. Searching 26 crossings in all coordinates changed their barriers by about 20% of their mean, and lowered 5 by over 0.1 eV. In a small cell, VASP's HSE06 repeated 172 sums of the two relaxation energies to 0.3% of their mean in the wider gaps, and to 0.5% in the narrower. In one more it ended in another electronic state, and was 55% higher. A barrier that rests on an extended curve is rough. Searching 61 defects again, with three times the random moves, found a lower state at 7 of their 183 stable charges (4%).", "definitions": "Q is the mass-weighted distance along the straight line from the higher charge's minimum (x = 0) to the lower's (x = 1). A charge's relaxation energy is its energy at the other's structure above its own minimum. Its phonon energy is from the cell's curvature along Q about that minimum, and its Huang–Rhys factor counts the phonons in its relaxation. A barrier on the curves is the least classical energy at which the two states meet, with the carrier at its band's edge. Tunnelling or a crossing off the line can make a real activation energy far lower, and a repulsive centre's field adds to it. Marcus's is (released − λ)²/4λ, for the mean relaxation energy λ, where the two are within twofold. A capture is inverted if it releases more than the final charge's relaxation energy. Light's energies are vertical ones, between the level and that band's edge. They're given where they lie in the gap and both charges keep the carrier on the defect, and don't show that it glows. A width is at half height, for a Gaussian. It takes one vibration along the line for all those in the cell, and so is narrower than they would give wherever soft and stiff ones both take part. A cross-section is for direct capture by many phonons alone, into one final structure, and is the coefficient over √(3kT/m), with the density-of-states mass. It leaves out capture through excited or hydrogen-like states, other vibrations, Auger capture and light, so a real one can be far larger. The carrier is taken to be in its band, though many oxides trap holes by themselves. A host's atom between the sites, with an empty site beside it, has sometimes just swung aside by about 1 Å, with its bonds whole. A small v is a vacancy.", "notes_with_values_in_HSE06_unless_they_name_another_method": ["Some of these results are doubtful; see the notes after them."], "band_gap_eV": {"HSE06": 7.82, "DD-r²SCAN": 10.58, "HISS": 8.97, "r²SCAN": 6.61}, "level_above_valence_band_eV": {"HSE06": 1.03, "DD-r²SCAN": 2.64, "HISS": 1.6, "r²SCAN": 0.23}, "distance_between_the_minima_u½Å": {"HSE06": 3.05, "DD-r²SCAN": 2.92, "HISS": 2.91, "r²SCAN": 3.04}, "longest_move_of_an_atom_Å": {"HSE06": 0.44, "DD-r²SCAN": 0.4, "HISS": 0.42, "r²SCAN": 0.44}, "part_of_each_relaxation_energy_from_ions_beyond_the_cell_eV": 0.33, "states": [{"charge": 2, "net_spin_μB": 1, "structure_in_HSE06": "One C lies 0.49 Å from a 4-fold site of Si, with 2 O at 1.24 Å and 1 N at 1.45 Å. One N lies 0.99 Å from a 4-fold site of Si, with 1 O at 1.30 Å, 1 C at 1.45 Å and 1 Si at 1.99 Å. A 2-fold site of O is empty, 1.85 Å from the C and 1.20 Å from the N. Those two atoms are 1.45 Å apart.", "relaxation_energy_eV": {"HSE06": 1.66, "DD-r²SCAN": 1.83, "HISS": 1.79, "r²SCAN": 1.25}, "phonon_energy_meV": {"HSE06": 30, "DD-r²SCAN": 33, "HISS": 33, "r²SCAN": 29}, "Huang_Rhys_factor": {"HSE06": 47.0, "DD-r²SCAN": 48.0, "HISS": 47.0, "r²SCAN": 34.0}}, {"charge": 1, "net_spin_μB": 0, "structure_in_HSE06": "One C lies 0.45 Å from a 4-fold site of Si, with 2 O at 1.26 to 1.27 Å and 1 N at 1.39 Å. One N lies 0.98 Å from a 4-fold site of Si, with 1 C at 1.39 Å, 1 O at 1.44 Å and 1 Si at 1.80 Å. A 2-fold site of O is empty, 1.78 Å from the C and 1.16 Å from the N. Those two atoms are 1.39 Å apart.", "relaxation_energy_eV": {"HSE06": 1.85, "DD-r²SCAN": 1.98, "HISS": 1.93, "r²SCAN": 1.78}, "phonon_energy_meV": {"HSE06": 44, "DD-r²SCAN": 47, "HISS": 47, "r²SCAN": 43}, "Huang_Rhys_factor": {"HSE06": 37.0, "DD-r²SCAN": 38.0, "HISS": 37.0, "r²SCAN": 37.0}}], "electron_capture": {"reaction": "C_Si–N_O(+2) + e⁻ → C_Si–N_O(+1)", "centre": "attractive", "energy_released_eV": {"HSE06": 6.79, "DD-r²SCAN": 7.94, "HISS": 7.38, "r²SCAN": 6.38}, "barrier_on_the_curves_eV": {"HSE06": "not found, as the level stops moving", "DD-r²SCAN": "not found, as the level stops moving", "HISS": "not found, as the level stops moving", "r²SCAN": "not found, as the level stops moving"}, "Marcus's_barrier_eV": {"HSE06": "over 2.5", "DD-r²SCAN": "over 2.5", "HISS": "over 2.5", "r²SCAN": "over 2.5"}, "emitted_light_eV": {"HSE06": 4.94, "DD-r²SCAN": 5.95, "HISS": 5.45, "r²SCAN": 4.6}, "its_width_at_0_K_eV": {"HSE06": 0.64, "DD-r²SCAN": 0.69, "HISS": 0.68, "r²SCAN": 0.64}, "absorbed_light_that_frees_the_carrier_eV": {"DD-r²SCAN": 9.77}, "no_cross_section": "The curves give none."}, "hole_capture": {"reaction": "C_Si–N_O(+1) + h⁺ → C_Si–N_O(+2)", "centre": "repulsive", "energy_released_eV": {"HSE06": 1.03, "DD-r²SCAN": 2.64, "HISS": 1.6, "r²SCAN": 0.23}, "barrier_rests_on_an_extended_curve_in": "r²SCAN", "barrier_on_the_curves_eV": {"HSE06": 0.07, "HISS": 0.01}, "Marcus's_barrier_eV": {"HSE06": 0.07, "DD-r²SCAN": 0.07, "HISS": 0.01, "r²SCAN": 0.27}, "emitted_light_eV": {"DD-r²SCAN": 0.81}, "absorbed_light_that_frees_the_carrier_eV": {"HSE06": 2.88, "DD-r²SCAN": 4.63, "HISS": 3.53, "r²SCAN": 2.01}, "doubts_on_the_cross_section": "In HSE06 and DD-r²SCAN the curves cross close to the minimum at which the coupling was taken, where a coupling that is linear in the move vanishes, so the cross-section may be off tenfold or more, mostly by being too small. A point charge overstates the repulsion of so heavy or weakly screened a carrier.", "direct_multiphonon_cross_section_at_300_K_cm²": {"HSE06": "under 1e-24", "DD-r²SCAN": "under 1e-24", "r²SCAN": "under 1e-24"}, "in_HSE06": {"coupling_eV_per_u½Å": 0.01, "coupling_taken_at": "C_Si–N_O(+1)", "Sommerfeld_factor_at_300_K": 4.2e-10}}, "agreement_between_methods": {"the_level_lies": {"in the gap's lower half": "HSE06, DD-r²SCAN, HISS and r²SCAN"}, "the_electron's_capture_is": {"inverted": "HSE06, DD-r²SCAN, HISS and r²SCAN"}, "the_hole's_capture_is": {"not inverted": "HSE06, HISS and r²SCAN", "inverted": "DD-r²SCAN"}, "range_of_λ_among_the_hybrids_as_percent_of_its_mean": 8}, "atoms_in_HSE06": {"orbital_that_takes_the_carrier": "By Löwdin's projections at x = 0.5 and one k-point, which can make like atoms differ, it has 56% on N1 (mostly p) and 29% on O3 (mostly p), and 0% on the half of the atoms that is furthest from the defect.", "bonds_and_near_distances_that_change_most_Å_from_+2_to_+1": ["Si1–N1 1.986 → 1.804", "O3–N1 1.297 → 1.438", "O3–Si4 1.828 → 1.701", "C1–N1 1.451 → 1.390", "Si2–O2 1.774 → 1.719", "Si3–O1 1.768 → 1.724"], "columns": "atom | place at x = 0, in Å from the defect's middle | move to x = 1, in Å | moments at x = 0 and 1, in μB | Bader charges likewise", "nearest_atoms": ["C1 | 0.30 -0.52 0.84 | 0.01 0.06 -0.06 | 0.03 0.00 | 2.17 2.14", "N1 | -0.06 -0.32 -0.55 | 0.10 0.07 -0.01 | 0.52 0.00 | -0.41 -0.90", "O1 | -0.58 -0.82 1.66 | 0.03 -0.03 -0.04 | 0.02 0.00 | -1.36 -1.39", "O2 | 1.52 -0.45 1.05 | 0.00 0.11 0.07 | 0.02 0.00 | -1.35 -1.38", "O3 | 0.22 -1.37 -1.26 | -0.28 -0.24 0.24 | 0.34 0.00 | -0.77 -0.98", "Si1 | -1.03 1.16 -1.46 | 0.12 -0.11 0.07 | 0.02 0.00 | 3.30 3.31", "O4 | -1.62 2.04 -0.30 | 0.09 -0.02 0.02 | 0.00 0.00 | -1.67 -1.67", "Si2 | 2.73 -0.86 2.29 | -0.04 0.04 0.00 | 0.00 0.00 | 3.34 3.35", "Si3 | -2.26 -0.72 2.20 | 0.07 -0.02 -0.03 | 0.00 0.00 | 3.34 3.35", "Si4 | 1.32 -2.80 -1.54 | -0.17 0.09 0.06 | 0.01 0.00 | 3.33 3.33"]}, "curves_in_HSE06": {"columns": "x | Q in u½Å | the cell's energy in eV above its own minimum, of C_Si–N_O(+2) | of C_Si–N_O(+1). Brackets mark a point that the curve leaves out, as one charge's electrons are changing their state there or before it, and a dash one that wasn't obtained.", "points": ["-1.45 | -4.41 | 2.610 | 5.284", "-1.12 | -3.43 | 1.447 | 4.042", "-0.79 | -2.41 | 0.646 | 3.120", "-0.35 | -1.08 | 0.120 | 2.229", "0.00 | 0.00 | 0.000 | 1.518", "0.25 | 0.76 | 0.067 | 0.982", "0.50 | 1.52 | 0.293 | 0.487", "0.75 | 2.29 | 0.715 | 0.131", "1.00 | 3.05 | 1.332 | 0.000", "1.26 | 3.85 | (1.991) | 0.155", "1.51 | 4.61 | – | 0.601", "1.78 | 5.44 | – | 1.393", "2.08 | 6.33 | – | 2.586"]}, "host_crystal": {"primitive_cell_Å": ["4.9192 0.0000 0.0000", "-2.4596 4.2602 0.0000", "0.0000 0.0000 5.4160"], "supercell_matrix": [[-2, 1, 0], [-2, -3, 0], [2, 1, 2]], "nearest_image_Å": 13, "means_over_directions_in_r²SCAN": {"optical_permittivity": 2.4, "static_permittivity": 4.5, "mean_longitudinal_optical_phonon_meV": 124}, "masses_of_one_band_and_valley_in_HSE06": {"electron": {"density_of_states": 0.49, "harmonic_mean": 0.49}, "hole": {"density_of_states": 4.2, "harmonic_mean": 3.0}}}, "notes_on_the_results": {"notes_with_values_in_HSE06_unless_they_name_another_method": ["This C_Si–N_O(+1) lies 0.13 eV above the lowest that was found at that charge, and so is metastable. The level between the two charges' lowest states is at 0.90 eV from the valence band's edge.", "In HSE06, DD-r²SCAN, HISS and r²SCAN the level stops moving along the line before it reaches the conduction band. An excited state, which an extended curve may follow, or other motions could still take it there, so this doesn't show that electrons are captured slowly.", "In r²SCAN the relaxation energy of C_Si–N_O(+2) is from a calculated point that the curves leave out, where the carrier has partly spread. The extended curve passes above it, at 1.53 eV, since the spreading lowers that point and the extension can overshoot, so the hole's barrier is rough.", "A level that involves a strongly relaxed state can depend on the cell. "]}, "run_times": ["HSE06 relaxation and search for lower electronic states in our DFT code, 4 runs (144 atoms): 19 to 28 s each on one H100.", "HSE06 in our DFT code: both charges' relaxations, the points of both curves, and the searches for lower electronic states (144 atoms): 127 s on one H100.", "HSE06 relaxation of the perfect supercell, and band edges in the primitive cell, in our DFT code (144 atoms): 15 s on one H200.", "HSE06 electron–phonon couplings with the band edges in our DFT code (144 atoms): 131 s on one H100.", "DD-r²SCAN in our DFT code: both charges' relaxations, the points of both curves, and the searches for lower electronic states (144 atoms): 226 s on one H100.", "DD-r²SCAN relaxation of the perfect supercell, and band edges in the primitive cell, in our DFT code (144 atoms): 14 s on one H200.", "HISS in our DFT code: both charges' relaxations, the points of both curves, and the searches for lower electronic states (144 atoms): 187 s on one H100.", "HISS relaxation of the perfect supercell, and band edges in the primitive cell, in our DFT code (144 atoms): 24 s on one H200.", "r²SCAN in our DFT code: both charges' relaxations, the points of both curves, and the searches for lower electronic states (144 atoms): 521 s on 32 vCPUs (AMD EPYC 9755).", "r²SCAN relaxation of the perfect supercell, and band edges in the primitive cell, in our DFT code (144 atoms): 10 s on 32 vCPUs (AMD EPYC)."]}